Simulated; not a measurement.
{"material": "amorphous Si₆₀Al₄₀ oxynitride with 33% N", "family": "silicate glasses and oxynitrides", "design": {"base": "Si", "second": "Al", "second_percent": 40, "third": null, "third_percent": 0, "fourth": null, "fourth_percent": 0, "nitrogen": 33}, "nominal_atomic_percent": {"Al": 15.72, "N": 20.03, "O": 40.67, "Si": 23.58}, "method": "One cell of this glass, which learned potentials quenched from the melt and DFT then relaxed. One cell's values scatter about the glass's. Springs kept the hot anions from pairing. So fast a quench leaves more disorder than a real glass has, and the composition may really crystallise or unmix. VASP then calculated the cells in r²SCAN+rVV10 at one k-point, without spin. A cell counts as relaxed if no force is over 0.15 eV/Å. A learned potential proposes how the ions follow a strain or a field, and directions in which it slides are pinned. That can leave one cell's modulus a fifth too high. The moduli are Voigt's averages, an upper bound. Neighbours are counted within 1.32 times the cation's usual distance to its three nearest anions, and their means are over the cations. The mean bond length averages each kind of bond's median. The formation energy is from the elements' crystals and molecules, whose runs had their own cutoff and k-meshes, with no correction. The electrons' responses are plain r²SCAN's. The spectrum is of independent electrons on a finer mesh, with the empty bands raised by HSE06's shift. Tauc's line is fitted where α is 30,000 to 200,000 per cm, and no gap is given where it ends well below the cells' lowest transitions. The index is at 633 nm, from ε∞ in a finite field, with that spectrum's dispersion.", "check_against_measurements": {"summary": "Against measurements on dense films and bulk glasses of oxides and oxynitrides, this method's mean error, and its root-mean-square error in a change, were: density 1% low and 5% (45 cases); Young's modulus 18% low and 21% (29 cases); index 1% high and 3% (34 cases); dielectric constant κ 3% low and 37% (76 cases); Tauc gap 13% low and 23% (31 cases, and 1 with no value). Over amorphous materials of all sorts, they were 1% high and 2% for 50 bond lengths, and 1% high and 13% for 53 coordination numbers. No formation energy or thermal conductivity was compared.", "properties": {"density": {"bar": "met", "least_change_taken_as_resolved": "12%"}, "Young's modulus": {"bar": "missed, with an error in a change of 21% (23% among films), against a bar of 11% and 64% for predicting no change", "least_change_taken_as_resolved": "26%"}, "refractive index": {"bar": "missed, with an error in a change of 4.1% among films, against a bar of 3.5% and 19% for predicting no change", "least_change_taken_as_resolved": "7%"}, "dielectric constant κ": {"bar": "missed, with an error in a change of 37% (45% among films), against a bar of 15% and 90% for predicting no change", "least_change_taken_as_resolved": "45%"}, "Tauc gap": {"bar": "missed, with an error in a change of 23%, against a bar of 9% and 39% for predicting no change", "least_change_taken_as_resolved": "26%"}, "mean bond length": {"bar": "missed, with an error in a change of 2.7% among films, against a bar of 2% and 22% for predicting no change", "least_change_taken_as_resolved": "4%"}, "mean coordination number": {"bar": "missed, with an error in a change of 13% (15% among films), against a bar of 10% and 69% for predicting no change", "least_change_taken_as_resolved": "17%"}}}, "atoms_in_the_cell": {"Al": 16, "N": 20, "O": 42, "Si": 24}, "density_g_per_cm3": 2.842, "youngs_modulus_gpa": 156.352, "mean_coordination": 4.05, "mean_bond_length_angstrom": 1.731, "formation_energy_ev_per_atom": -2.366, "bulk_modulus_gpa": 102.413, "shear_modulus_gpa": 62.764, "failures": [], "structure_from_the_learned_potential": {"cubic_cell_side_angstrom": 10.657, "positions_angstrom": {"Al": [[1.682, 5.554, 4.372], [9.741, 0.35, 5.717], [8.5, 9.144, 3.815], [7.814, 10.14, 9.38], [3.868, 1.915, 10.266], [7.024, 4.212, 8.311], [1.005, 2.825, 0.137], [9.691, 6.294, 4.757], [7.865, 5.422, 1.151], [1.764, 6.716, 7.159], [7.246, 7.341, 8.887], [2.662, 5.474, 1.108], [9.151, 3.559, 5.056], [2.508, 9.336, 8.061], [4.676, 1.058, 1.89], [10.416, 1.868, 2.909]], "N": [[4.615, 0.372, 0.205], [0.448, 2.683, 9.078], [0.314, 0.522, 1.779], [4.594, 5.548, 0.96], [5.786, 5.018, 5.341], [9.99, 4.705, 3.829], [8.221, 10.063, 5.363], [7.437, 2.909, 4.508], [1.935, 2.158, 6.837], [5.014, 6.929, 3.337], [1.954, 4.887, 7.5], [6.651, 7.727, 5.524], [8.852, 9.48, 2.004], [0.728, 6.829, 5.476], [2.221, 9.503, 0.201], [9.736, 5.4, 1.07], [6.924, 3.928, 1.861], [7.884, 8.804, 8.028], [6.989, 6.964, 1.509], [3.1, 0.308, 2.533]], "O": [[2.212, 1.57, 0.314], [4.085, 0.856, 7.574], [4.591, 8.354, 0.997], [10.047, 1.877, 4.624], [4.594, 2.498, 5.522], [5.665, 7.122, 9.577], [10.037, 1.043, 7.267], [6.616, 3.148, 7.047], [8.254, 6.328, 9.964], [6.964, 5.947, 7.646], [2.126, 8.825, 3.931], [5.776, 9.818, 6.697], [10.492, 5.397, 8.997], [4.645, 9.416, 4.291], [9.172, 7.591, 3.86], [3.585, 3.032, 8.995], [1.538, 0.033, 8.402], [9.035, 0.357, 10.338], [2.384, 8.405, 6.533], [1.785, 7.811, 8.743], [2.177, 6.962, 0.564], [1.57, 5.372, 2.542], [0.388, 3.191, 1.819], [1.648, 3.908, 4.89], [4.415, 4.297, 3.182], [4.436, 2.792, 1.117], [0.267, 9.722, 5.468], [2.021, 4.319, 10.554], [6.004, 4.438, 9.695], [6.755, 8.969, 3.051], [2.971, 0.392, 5.226], [3.653, 5.669, 9.107], [8.72, 1.693, 2.212], [3.246, 5.995, 4.954], [10.497, 7.73, 10.387], [8.44, 5.463, 5.702], [4.171, 9.388, 8.893], [10.309, 3.793, 6.713], [8.561, 3.684, 8.824], [6.12, 1.411, 2.717], [7.141, 9.099, 10.652], [6.463, 0.492, 8.863]], "Si": [[10.066, 3.878, 8.429], [7.497, 8.606, 1.479], [7.292, 9.155, 6.462], [7.313, 2.48, 2.848], [6.08, 3.285, 5.55], [5.23, 4.071, 1.768], [3.445, 1.56, 6.237], [1.909, 0.196, 1.276], [1.251, 8.506, 5.263], [4.004, 9.506, 10.644], [2.708, 4.363, 8.933], [4.608, 5.543, 4.253], [0.804, 1.378, 7.934], [10.644, 4.753, 2.317], [9.374, 0.19, 1.233], [1.373, 3.68, 6.425], [6.939, 6.091, 5.995], [1.439, 8.046, 10.369], [5.728, 8.245, 4.145], [3.206, 10.063, 3.96], [5.052, 5.707, 9.877], [5.276, 10.524, 8.029], [5.307, 7.031, 1.666], [9.846, 6.235, 10.248]]}}, "structure_relaxed_by_dft": {"cubic_cell_side_angstrom": 10.633, "positions_angstrom": {"Al": [[1.639, 5.527, 4.363], [9.708, 0.356, 5.694], [8.447, 9.146, 3.771], [7.871, 10.13, 9.295], [3.861, 1.908, 10.24], [7.022, 4.254, 8.316], [1.004, 2.819, 0.144], [9.641, 6.306, 4.749], [7.83, 5.367, 1.066], [1.776, 6.693, 7.132], [7.24, 7.432, 8.969], [2.653, 5.459, 1.11], [9.116, 3.575, 5.062], [2.505, 9.319, 8.025], [4.672, 1.05, 1.887], [10.41, 1.87, 2.921]], "N": [[4.621, 0.37, 0.199], [0.435, 2.666, 9.066], [0.309, 0.521, 1.788], [4.576, 5.536, 0.966], [5.75, 5.015, 5.361], [9.986, 4.719, 3.834], [8.179, 10.074, 5.309], [7.418, 2.904, 4.52], [1.911, 2.131, 6.829], [4.983, 6.904, 3.343], [1.957, 4.864, 7.467], [6.642, 7.714, 5.498], [8.782, 9.493, 1.969], [0.705, 6.818, 5.474], [2.221, 9.48, 0.208], [9.711, 5.362, 1.049], [6.907, 3.901, 1.852], [7.932, 8.792, 7.96], [6.97, 6.912, 1.49], [3.093, 0.313, 2.53]], "O": [[2.206, 1.559, 0.31], [4.061, 0.819, 7.573], [4.618, 8.358, 1.017], [10.024, 1.878, 4.627], [4.581, 2.487, 5.537], [5.623, 7.14, 9.549], [9.98, 1.016, 7.268], [6.596, 3.171, 7.069], [8.239, 6.303, 9.94], [6.955, 5.978, 7.661], [2.115, 8.801, 3.905], [5.771, 9.781, 6.695], [10.484, 5.393, 8.965], [4.643, 9.411, 4.276], [9.17, 7.616, 3.842], [3.592, 3.02, 8.962], [1.51, 0.012, 8.409], [9.025, 0.384, 10.305], [2.386, 8.39, 6.502], [1.791, 7.792, 8.711], [2.192, 6.942, 0.537], [1.559, 5.379, 2.533], [0.399, 3.184, 1.825], [1.648, 3.873, 4.869], [4.398, 4.276, 3.188], [4.417, 2.781, 1.117], [0.269, 9.717, 5.453], [2.023, 4.305, 10.522], [6.023, 4.461, 9.722], [6.721, 8.912, 3.0], [2.955, 0.376, 5.228], [3.656, 5.656, 9.072], [8.709, 1.702, 2.214], [3.202, 5.971, 4.959], [10.472, 7.72, 10.367], [8.407, 5.448, 5.69], [4.159, 9.352, 8.878], [10.278, 3.777, 6.702], [8.544, 3.694, 8.838], [6.109, 1.393, 2.723], [7.264, 8.93, 10.495], [6.473, 0.465, 8.846]], "Si": [[10.045, 3.867, 8.417], [7.495, 8.543, 1.429], [7.292, 9.146, 6.421], [7.289, 2.477, 2.858], [6.063, 3.284, 5.567], [5.214, 4.055, 1.773], [3.426, 1.545, 6.239], [1.901, 0.196, 1.283], [1.236, 8.486, 5.241], [3.998, 9.485, 10.626], [2.71, 4.352, 8.898], [4.572, 5.524, 4.267], [0.777, 1.357, 7.93], [10.614, 4.748, 2.31], [9.341, 0.226, 1.23], [1.37, 3.655, 6.406], [6.909, 6.09, 6.013], [1.442, 8.03, 10.335], [5.704, 8.223, 4.131], [3.195, 10.042, 3.951], [5.041, 5.718, 9.863], [5.266, 10.479, 8.031], [5.291, 7.008, 1.681], [9.834, 6.217, 10.221]]}}, "run_times": ["melt and quench on the learned potential PET-MAD-S 1.6 (with VASP's single points, to correct its pressure), 6 runs (99 to 102 atoms): 3,871 to 6,408 s each on 4 vCPUs (AMD EPYC, Intel Xeon).", "r²SCAN+rVV10 relaxation in VASP, 6 runs (99 to 102 atoms): 283 to 392 s each on 16 vCPUs (AMD EPYC, Intel Xeon).", "r²SCAN response to a field in VASP, 4 runs (99 to 102 atoms): 659 to 990 s each on 16 vCPUs (AMD EPYC).", "r²SCAN+rVV10 force constants in VASP, 4 runs (99 to 102 atoms): 364 to 575 s each on 16 vCPUs (AMD EPYC, Intel Xeon).", "r²SCAN+rVV10 elastic constants in VASP, 5 runs (99 to 102 atoms): 620 to 803 s each on 16 vCPUs (AMD EPYC, Intel Xeon).", "HSE06 levels in VASP, 4 runs (99 to 102 atoms): 116 to 157 s each on 16 vCPUs (AMD EPYC).", "r²SCAN optical spectrum in VASP, 4 runs (99 to 102 atoms): 361 to 1,024 s each on 16 vCPUs (AMD EPYC).", "r²SCAN+rVV10 elastic constants in VASP, with no result: 1,031 s on 16 vCPUs (AMD EPYC)."]}